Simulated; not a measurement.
{"formula": "Ba3Sr7In4", "space_group": "C2/m", "property": "Bader charges", "method": {"name": "r²SCAN, with Bader's analysis of the density", "program": "our DFT code", "known_error": "In our tests on over 100 crystals, our DFT code's and VASP's mean charges of an element differed by 0.01 e in the median, and by about 0.3 e at most, in perchlorates, where our DFT code's match a calculation with all the electrons."}, "notes": ["Sites are numbered by element in the order of the structure's list, and are given only where an element's atoms differ by 0.05 e or more.", "A Bader charge is not an oxidation state: in a salt it's usually smaller, and in an alloy it also counts how the atoms share the space.", "Our own script averages the atoms' charges, and gives any maximum of the density on a bond between two like atoms of a non-metal or metalloid to those atoms.", "Electrons between the atoms, as in an electride, count as an atom's unless the density has a maximum there."], "caution": "The crystal's structure or ground state is in some doubt; see the notes after the results.", "values": {"mean_charges_e": {"Ba": 1.01, "Sr": 1.09, "In": -2.57}, "charges_of_unlike_sites_e": {"Ba1": 1.17, "Ba2": 0.92, "Sr1": 0.99, "Sr2": 1.13, "Sr3": 1.17, "Sr4": 1.01, "In1": -2.68, "In2": -2.47}, "mean_basin_volumes_Å3": {"Ba": 39.0, "Sr": 28.7, "In": 73.2}, "electrons_outside_the_atoms_per_formula_unit": 0.33}, "structure": {"cell": {"a": 19.72, "b": 5.891, "c": 13.803, "beta": 129.49}, "sites": [["Ba", "2a", 0, 0, 0], ["Ba", "4i", 0.3052, 0, 0.2709], ["Sr", "2c", 0, 0, 0.5], ["Sr", "4i", 0.1725, 0, 0.3974], ["Sr", "4i", 0.3114, 0, 0.9729], ["Sr", "4i", 0.4737, 0, 0.6987], ["In", "4i", 0.0897, 0, 0.8232], ["In", "4i", 0.3069, 0, 0.7206]], "relaxed_in": "r²SCAN", "starting_structure": "a calculated one from the Alexandria database"}, "ground_state": {"method": "r²SCAN", "program": "our DFT code", "energy_above_hull_meV_per_atom": 56, "magnetic_order": "ferromagnetic", "kind_of_order_is_decided_in_this_method": false}, "notes_on_the_results": {"notes": ["The density has maxima away from the nuclei, whose 0.33 electrons per formula unit belong to no atom.", "The remaining notes are on the crystal's structure and ground state.", "The magnetic order is undecided, since a rougher run with opposed spins, which are slight within the atomic spheres, ended near or below parallel spins and wasn't followed up. DFT often gives a metal weak moments that the real one lacks, so this one's may not be real."]}, "run_times": {"this_property": ["Our DFT code, r²SCAN single point with Bader charges, 2 runs (14 atoms, 160 k-points, spin-polarised): 2.4 to 4.5 min each on 16 vCPUs (AMD EPYC)."]}}